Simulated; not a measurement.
{"formula": "Cs2AcNp2O7", "space_group": "P2_1", "property": "relaxed structure and formation energy", "method": {"name": "r²SCAN+U (U = 1 eV on Np)", "program": "dft", "known_error": "On 18 oxides and halides of Np and Pu in our tests, each left out of the fit of its elements' energies, it missed measured formation enthalpies by 0.04 eV per atom on average, but, partly against estimated enthalpies, it put some halides 0.05 to 0.27 too low."}, "notes": ["A learned potential took the relaxation's first steps, and DFT finished it. No distortion of lower symmetry was looked for, except any that an order of spins or orbitals brings, so the crystal may be unstable against one.", "The values with spin–orbit coupling rest on a further run, with no atom moved and the spins started along c. All the others leave it out.", "The hull is built from a list of measured and predicted phases of these elements, in the same method. Most of those were relaxed by a learned potential and then loosely by DFT, which in a few left the potential's cell as it was.", "The energies of the metals with a U, and of O₂, F₂ and Cl₂, each have a shift that is fitted to measured formation enthalpies.", "A label such as Cs1 counts that element's sites, in the structure's order.", "The formation energy is relative to bcc Cs, fcc Ac, Np's fitted energy and O₂'s fitted energy.", "Our list of phases has no other structure of this formula, so none was compared.", "The moments on neptunium are the spins alone, without the orbital moment, which opposes the spin and is usually as large or larger. The real moments on neptunium, and their order, may be quite different, or they may vanish.", "Actinium and neptunium have no stable isotopes, so this crystal is radioactive.", "The formation energy isn't corrected for spin–orbit coupling.", "In our tests on NpO₂ and PuO₂, the gap in r²SCAN+U was 0.9 to 1.4 eV too narrow (against the measured gaps in McCleskey et al., J. Appl. Phys. 113, 013515, 2013).", "With spin–orbit coupling a gap in r²SCAN+U is usually too narrow, so it needn't be nearer the real one than the gap without.", "r²SCAN+U can choose the wrong magnetic order, or give one to a crystal that really has none.", "With a U, an order of the f orbitals can distort a crystal far more than it really does."], "caution": "Some of these results are doubtful; see the notes after them.", "values": {"formation_energy_eV_per_atom": -3.094, "energy_above_hull_meV_per_atom": 27, "band_gap_eV": 1.6, "gap_is_direct": false, "least_direct_gap_eV": 1.62, "density_g_per_cm3": 7.75, "volume_Å3_per_atom": 19.27, "magnetic_order": "antiferromagnetic", "kind_of_order_is_decided_in_this_method": false, "net_moment_μB_per_formula_unit": 0.0, "band_gap_with_spin_orbit_eV": 1.38, "dimensions_of_bonding": 3, "is_polar": true, "nearest_neighbours_Å": {"Np–O": 1.95, "Ac–O": 2.6, "Cs–O": 2.99}, "neighbours": {"Cs1": "6 O at 2.99 to 3.30 Å [2 more O at 3.69 to 3.73 Å]", "Cs2": "8 O (6 at 3.06 to 3.24 and 2 at 3.71 to 3.73 Å) [1 more O at 4.00 Å]", "Ac": "8 O at 2.60 to 2.80 Å [3 more O at 3.49 to 3.59 Å]", "Np1": "6 O at 1.95 to 2.29 Å [NpO₆ octahedron, uneven bonds, angles 81 to 101°]", "Np2": "6 O at 2.04 to 2.41 Å [NpO₆ octahedron, uneven bonds, angles 78 to 103°]", "O1 and O3": "2 Np at 2.19 to 2.26 Å (152 to 154° apart), 1 Ac at 2.65 to 2.67 Å and 1 Cs at 3.04 to 3.07 Å", "O2 and O7": "1 Np at 1.95 to 2.04 Å and 5 Cs at 2.99 to 3.30 Å", "O4": "2 Np at 2.09 and 2.41 Å (157° apart) and 2 Ac at 2.71 and 2.80 Å", "O5": "2 Np at 2.28 and 2.34 Å (146° apart) and 2 Ac at 2.60 and 2.72 Å", "O6": "2 Np at 2.29 and 2.33 Å (146° apart), 2 Ac at 2.61 and 2.71 Å and 1 Cs at 3.73 Å"}, "shortest_distances_of_other_pairs_Å": {"Ac–Np": 3.59, "Cs–Np": 3.87}, "lowest_mixture_of_other_formulas": [{"formula": "Ac2Np2O7", "space_group": "Fd-3m", "share_of_atoms": 0.458, "formation_energy_eV_per_atom": -3.719, "structure_is_from": "Alexandria"}, {"formula": "Cs4NpO5", "space_group": "I4/m", "share_of_atoms": 0.417, "formation_energy_eV_per_atom": -2.3, "structure_is_by_analogy": true}, {"formula": "NpO2", "space_group": "Fm-3m", "share_of_atoms": 0.125, "formation_energy_eV_per_atom": -3.662, "structure_is_from": "the Materials Project"}], "energy_above_that_mixture_meV_per_atom": 27}, "structure": {"cell": {"a": 6.176, "b": 6.199, "c": 12.462, "beta": 104.2}, "sites": [["Cs", "2a", 0.0426, 0, 0.1104], ["Cs", "2a", 0.4377, 0.0007, 0.8909], ["Ac", "2a", 0.2606, 0.9659, 0.5003], ["Np", "2a", 0.1523, 0.5012, 0.3231], ["Np", "2a", 0.3432, 0.4998, 0.6877], ["O", "2a", 0.0314, 0.3094, 0.6769], ["O", "2a", 0.1025, 0.4929, 0.1626], ["O", "2a", 0.1456, 0.8094, 0.6762], ["O", "2a", 0.1708, 0.5227, 0.4925], ["O", "2a", 0.4051, 0.2275, 0.3705], ["O", "2a", 0.4572, 0.7227, 0.3698], ["O", "2a", 0.4607, 0.496, 0.8558]], "relaxed_in": "r²SCAN+U (U = 1 eV on Np)", "before_relaxation": {"source": "a calculated one from the Alexandria database", "space_group": "I4/mmm", "cell": {"a": 4.404, "c": 23.995}, "sites": [["Cs", "4e", 0, 0, 0.1932], ["Ac", "2a", 0, 0, 0], ["Np", "4e", 0, 0, 0.4102], ["O", "2b", 0, 0, 0.5], ["O", "4e", 0, 0, 0.3261], ["O", "8g", 0, 0.5, 0.073]]}}, "notes_on_the_results": {"notes": ["The crystal's relaxation began in space group I4/mmm with 12 atoms in the primitive cell, and didn't keep that symmetry.", "Through its 8 O, Ac shares faces with 2 Np, edges with 2 Ac and 4 Np, and corners with 2 Ac and 2 Np. Through its 6 O, each Np shares a face with 1 Ac, edges with 2 Ac, and corners with 1 Ac and 5 Np (Np–O–Np 146 to 157°). That count leaves out Cs.", "The magnetic order is undecided, since the lowest states are too close to rank with confidence.", "The gap depends on the order: in r²SCAN+U and on the same k-points, another state, with a net moment of 5.0 μB per formula unit, has a gap that is 0.08 eV narrower.", "Against the structure on which the magnetic orders were first compared, the lowest one's relaxation shifts atoms by up to 0.48 Å.", "Occupations of the f shells' natural orbitals, out of 1 for each spin, with U = 1 eV on Np: Np1, majority 0.99 × 2, 0.41, 0.20, 0.19, 0.09 × 2 and minority 0.25, 0.15, 0.14, 0.08 × 2, 0.04, 0.00; Np2, majority 0.99 × 3, 0.17, 0.12, 0.11, 0.01 and minority 0.12, 0.09 × 2, 0.04 × 2, 0.03, 0.01. These 5f orbitals are found without spin–orbit coupling, which would mix them, so the real states are combinations of them.", "The electrons with a U may settle in several states, and this is the lowest that a search found in this cell. The orbitals with a U have less symmetry than the starting structure, and the atoms were free to follow.", "The band gap is indirect, from the zone-boundary point k = (0, 0, 0.5) to the zone-boundary point k = (0.5, 0, −0.5). The least direct gap lies at the zone-boundary point k = (0.5, 0, −0.5). Here k is in the reciprocal axes of the conventional cell."]}, "run_times": {"relaxation_and_ground_state": ["The learned potential PET-OMat, first guess at the structure, which DFT may not use (12 atoms): 9 s on 4 vCPUs (AMD EPYC).", "r²SCAN+U single point, 16 runs (12 atoms): from 32 s to 6.6 min (both of those: 49 k-points, spin-polarised) on 4 vCPUs (Intel Xeon), summing to 36 min.", "r²SCAN+U single point, 29 runs (spin-polarised): from 30 s (24 atoms, 24 k-points, light settings) to 21 min (48 atoms, 40 k-points) on 16 vCPUs, summing to 2.0 h.", "r²SCAN+U single point, 2 runs (48 atoms, 40 k-points, spin-polarised): 21 to 37 min each on 32 vCPUs (Intel Xeon).", "r²SCAN+U search for the lowest filling of the orbitals, 2 runs (12 atoms, spin-polarised, light settings): 4.4 min (15 k-points) and 9.7 min (25 k-points) on 4 vCPUs (Intel Xeon).", "r²SCAN+U search for the lowest filling of the orbitals (48 atoms, 4 k-points, spin-polarised, light settings): 4.3 min on 16 vCPUs (Intel Xeon).", "r²SCAN+U relaxation, 5 runs (spin-polarised): from 3.3 min (12 atoms, 180 k-points, 2 steps) to 12 min (12 atoms, 96 k-points, 16 steps) on 16 vCPUs (Intel Xeon), summing to 33 min.", "r²SCAN+U relaxation (48 atoms, 24 k-points, spin-polarised, 20 steps): 1.7 h on 32 vCPUs (Intel Xeon).", "r²SCAN+U relaxation, with its SCF unconverged (48 atoms, 24 k-points, spin-polarised): 5.3 min on 16 vCPUs (AMD EPYC).", "r²SCAN+U single point, with its SCF unconverged (48 atoms, 40 k-points, spin-polarised): 46 min on 16 vCPUs (Intel Xeon).", "r²SCAN+U single point with band energies, 3 runs (24 atoms, spin-polarised): from 94 s (18 k-points, bands at 14 k-points) to 8.4 min (90 k-points, bands at 109 k-points) on 16 vCPUs (Intel Xeon), summing to 18 min.", "r²SCAN+U+SOC single point with band energies (24 atoms, 18 k-points, bands at 14 k-points): 17 min on 16 vCPUs (Intel Xeon).", "r²SCAN+U+SOC single point with band energies (24 atoms, 18 k-points, with a search for the band edges over many further k-points): 2.7 h on 32 vCPUs (Intel Xeon).", "Together these used 241 vCPU-hours."]}}